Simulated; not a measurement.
{"series": "Hf adatoms at steps of Ni", "what_changes": "the step", "about": "These values are gathered from the members' own records, and the series may have further members that aren't given here. A pair of members is compared in the methods that have both. The methods disagree on it if two put it in opposite orders, each by more than any stated margin, and it's otherwise too close to tell if one is within that margin. Signs are counted likewise. A percentage is null where the mean size is within the margin. Agreement between methods doesn't show that they're right.", "quantities": [{"quantity": "barrier for hopping along the step's foot, in eV", "methods_and_checks": ["Plane-wave PAW in the DFT code. Sites and paths were searched on a learned potential that was corrected to each member's first method, and were converged in every semilocal one, while any hybrid's values are single points. The steps lie only four to six rows apart, and wider terraces weren't tried. That, the slab's thinness and its k-mesh can each move a small value by a large part of itself. A barrier for hopping is the highest saddle on the lowest route that was found from the adatom's lowest site to a copy of it, less that site's energy. Against 5 measured barriers along steps, r²SCAN+rVV10's median error is 35% (0.27 eV), and against 10 measured Ehrlich–Schwoebel barriers it is 0.15 eV (120% of their mean size), with 0.68 eV the worst. PBEsol's are 39% and 136%, and RPBE's 30% and 98%. Always guessing the median measured value would err by 18% and 0.05 eV (44%), so both miss our marks. It was noticed afterwards that one measured descent probably counts from a trap at the step's brink. Counted so, r²SCAN+rVV10's median error falls to 0.10 eV (85%), which still misses. Real steps have kinks, at which descent can be easier."], "members": [{"member": "a B step (with a triangular microfacet) of Ni(111)", "note": "Its own record lists a doubt, and the adatom is only metastable on the surface.", "RPBE": 0.225, "r²SCAN+rVV10": 0.203}, {"member": "a close-packed step of Ni(100)", "note": "Its own record lists a doubt, and the adatom is only metastable on the surface.", "RPBE": 0.346, "r²SCAN+rVV10": 0.347}, {"member": "an A step (with a square microfacet) of Ni(111)", "RPBE": 0.251, "r²SCAN+rVV10": 0.202}], "agreement": {"margin": 0.02, "r²SCAN+rVV10 against RPBE": {"on_each_member's_sign": {"agree": 3, "disagree": 0}, "on_each_pair's_order": {"agree": 2, "disagree": 0, "too_close_to_tell": 1}, "mean_difference": -0.0233, "mean_absolute_difference_as_percent_of_the_mean_size": 8.8, "mean_absolute_difference_in_changes_between_members_as_percent_of_their_mean_size": 41.3}}}, {"quantity": "Ehrlich–Schwoebel barrier, by a hop, in eV", "methods_and_checks": ["Plane-wave PAW in the DFT code. Sites and paths were searched on a learned potential that was corrected to each member's first method, and were converged in every semilocal one, while any hybrid's values are single points. The steps lie only four to six rows apart, and wider terraces weren't tried. That, the slab's thinness and its k-mesh can each move a small value by a large part of itself. An Ehrlich–Schwoebel barrier is the descent's saddle less that of the terrace's hop. Against 5 measured barriers along steps, r²SCAN+rVV10's median error is 35% (0.27 eV), and against 10 measured Ehrlich–Schwoebel barriers it is 0.15 eV (120% of their mean size), with 0.68 eV the worst. PBEsol's are 39% and 136%, and RPBE's 30% and 98%. Always guessing the median measured value would err by 18% and 0.05 eV (44%), so both miss our marks. It was noticed afterwards that one measured descent probably counts from a trap at the step's brink. Counted so, r²SCAN+rVV10's median error falls to 0.10 eV (85%), which still misses. Real steps have kinks, at which descent can be easier."], "members": [{"member": "a B step (with a triangular microfacet) of Ni(111)", "note": "Its own record lists a doubt, and the adatom is only metastable on the surface.", "RPBE": 1.088, "r²SCAN+rVV10": 1.105}, {"member": "a close-packed step of Ni(100)", "note": "Its own record lists a doubt, and the adatom is only metastable on the surface.", "RPBE": 0.887, "r²SCAN+rVV10": 1.198}, {"member": "an A step (with a square microfacet) of Ni(111)", "RPBE": 1.118, "r²SCAN+rVV10": 1.208}], "agreement": {"margin": 0.02, "r²SCAN+rVV10 against RPBE": {"on_each_member's_sign": {"agree": 3, "disagree": 0}, "on_each_pair's_order": {"agree": 1, "disagree": 1, "too_close_to_tell": 1}, "mean_difference": 0.139, "mean_absolute_difference_as_percent_of_the_mean_size": 13.5, "mean_absolute_difference_in_changes_between_members_as_percent_of_their_mean_size": 127.3}}}, {"quantity": "Ehrlich–Schwoebel barrier, by exchange, in eV", "methods_and_checks": ["Plane-wave PAW in the DFT code. Sites and paths were searched on a learned potential that was corrected to each member's first method, and were converged in every semilocal one, while any hybrid's values are single points. The steps lie only four to six rows apart, and wider terraces weren't tried. That, the slab's thinness and its k-mesh can each move a small value by a large part of itself. An Ehrlich–Schwoebel barrier is the descent's saddle less that of the terrace's hop. Against 5 measured barriers along steps, r²SCAN+rVV10's median error is 35% (0.27 eV), and against 10 measured Ehrlich–Schwoebel barriers it is 0.15 eV (120% of their mean size), with 0.68 eV the worst. PBEsol's are 39% and 136%, and RPBE's 30% and 98%. Always guessing the median measured value would err by 18% and 0.05 eV (44%), so both miss our marks. It was noticed afterwards that one measured descent probably counts from a trap at the step's brink. Counted so, r²SCAN+rVV10's median error falls to 0.10 eV (85%), which still misses. Real steps have kinks, at which descent can be easier."], "members": [{"member": "a B step (with a triangular microfacet) of Ni(111)", "note": "Its own record lists a doubt, and the adatom is only metastable on the surface.", "RPBE": 0.129, "r²SCAN+rVV10": 0.198}, {"member": "a close-packed step of Ni(100)", "note": "Its own record lists a doubt, and the adatom is only metastable on the surface.", "RPBE": 0.01, "r²SCAN+rVV10": 0.32}, {"member": "an A step (with a square microfacet) of Ni(111)", "RPBE": 0.293, "r²SCAN+rVV10": 0.475}], "agreement": {"margin": 0.02, "r²SCAN+rVV10 against RPBE": {"on_each_member's_sign": {"agree": 2, "disagree": 0, "too_close_to_tell": 1}, "on_each_pair's_order": {"agree": 2, "disagree": 1}, "mean_difference": 0.187, "mean_absolute_difference_as_percent_of_the_mean_size": 129.9, "mean_absolute_difference_in_changes_between_members_as_percent_of_their_mean_size": 85.2}}}, {"quantity": "energy at the step's foot, from the terrace, in eV", "methods_and_checks": ["Plane-wave PAW in the DFT code. Sites and paths were searched on a learned potential that was corrected to each member's first method, and were converged in every semilocal one, while any hybrid's values are single points. The steps lie only four to six rows apart, and wider terraces weren't tried. That, the slab's thinness and its k-mesh can each move a small value by a large part of itself. It is negative where the step's foot binds the adatom more strongly than the terrace does. It wasn't checked against measurements."], "members": [{"member": "a B step (with a triangular microfacet) of Ni(111)", "note": "Its own record lists a doubt, and the adatom is only metastable on the surface.", "RPBE": -0.875, "r²SCAN+rVV10": -1.037}, {"member": "a close-packed step of Ni(100)", "note": "Its own record lists a doubt, and the adatom is only metastable on the surface.", "RPBE": -0.614, "r²SCAN+rVV10": -0.623}, {"member": "an A step (with a square microfacet) of Ni(111)", "RPBE": -1.035, "r²SCAN+rVV10": -1.211}], "agreement": {"margin": 0.02, "r²SCAN+rVV10 against RPBE": {"on_each_member's_sign": {"agree": 3, "disagree": 0}, "on_each_pair's_order": {"agree": 3, "disagree": 0}, "mean_difference": -0.116, "mean_absolute_difference_as_percent_of_the_mean_size": 13.7, "mean_absolute_difference_in_changes_between_members_as_percent_of_their_mean_size": 39.7}}}, {"quantity": "adsorption energy at the step's foot, in eV", "methods_and_checks": ["Plane-wave PAW in the DFT code. Sites and paths were searched on a learned potential that was corrected to each member's first method, and were converged in every semilocal one, while any hybrid's values are single points. The steps lie only four to six rows apart, and wider terraces weren't tried. That, the slab's thinness and its k-mesh can each move a small value by a large part of itself. An adsorption energy is from the clean slab and the free atom, and is negative where the atom binds. Against 26 measured adsorption energies of metal atoms, nearly all on metals, r²SCAN+rVV10's median error is 26% (0.53 eV; always guessing the measured median gives 15%), and it binds too strongly in 21. That misses our mark of 10%."], "members": [{"member": "a B step (with a triangular microfacet) of Ni(111)", "note": "Its own record lists a doubt, and the adatom is only metastable on the surface.", "RPBE": -6.718, "r²SCAN+rVV10": -7.435}, {"member": "a close-packed step of Ni(100)", "note": "Its own record lists a doubt, and the adatom is only metastable on the surface.", "RPBE": -6.88, "r²SCAN+rVV10": -7.631}, {"member": "an A step (with a square microfacet) of Ni(111)", "RPBE": -6.884, "r²SCAN+rVV10": -7.624}], "agreement": {"margin": 0.02, "r²SCAN+rVV10 against RPBE": {"on_each_member's_sign": {"agree": 3, "disagree": 0}, "on_each_pair's_order": {"agree": 2, "disagree": 0, "too_close_to_tell": 1}, "mean_difference": -0.736, "mean_absolute_difference_as_percent_of_the_mean_size": 10.8, "mean_absolute_difference_in_changes_between_members_as_percent_of_their_mean_size": 20.5}}}]}